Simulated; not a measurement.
{"formula": "Li4Be3(PO4)3I", "space_group": "P-43n", "property": "electric field gradients and quadrupole couplings", "method": {"name": "r²SCAN", "program": "dft", "known_error": "In our tests on 74 crystals, 83 quadrupole couplings of various elements lay typically 10% from the measured ones, and within 25% four times in five, though small ones can be far off."}, "notes": ["The gradients are for atoms at rest. Vzz is the tensor's principal value of largest size. A coupling is the size of eQVzz/h, for the isotope's tabulated quadrupole moment Q (Stone, IAEA, INDC(NDS)-0833, 2021).", "Spin–orbit coupling is left out, which can move the gradients at and beside I. In our tests it moved some heavy elements' by next to nothing, and Bi's in Bi₂Se₃ by over half.", "The remaining notes are on the crystal's structure and ground state.", "The gap in r²SCAN is typically 20 to 30% too narrow, by our tests.", "With spin–orbit coupling a gap in r²SCAN is usually too narrow, so it needn't be nearer the real one than the gap without."], "caution": "The crystal's structure or ground state is in some doubt; see the notes after the results.", "structure": {"cell": {"a": 8.154}, "sites": [["Li", "8e", 0.195, 0.195, 0.195], ["Be", "6c", 0.25, 0.5, 0], ["P", "6d", 0.25, 0, 0.5], ["O", "24i", 0.0759, 0.3622, 0.646], ["I", "2a", 0, 0, 0]], "relaxed_in": "r²SCAN", "starting_structure": "a calculated one from the Materials Project"}, "values": {"sites": {"Li": {"Vzz_1e21_V_per_m2": 0.081, "asymmetry": 0.0, "Vzz_axis": "along ⟨111⟩", "isotope": "7Li", "quadrupole_coupling_size_MHz": 0.079, "highest_NQR_line_MHz": 0.039}, "Be": {"Vzz_1e21_V_per_m2": -0.068, "asymmetry": 0.0, "isotope": "9Be", "quadrupole_coupling_size_MHz": 0.087, "highest_NQR_line_MHz": 0.043}, "P": {"Vzz_1e21_V_per_m2": -0.049, "asymmetry": 0.0}, "O": {"Vzz_1e21_V_per_m2": 9.43, "asymmetry": 0.33, "isotope": "17O", "quadrupole_coupling_size_MHz": 5.84, "highest_NQR_line_MHz": 1.72}, "I": {"Vzz_1e21_V_per_m2": 0.0}}}, "ground_state": {"method": "r²SCAN", "program": "dft", "energy_above_hull_meV_per_atom": 0, "magnetic_order": "none"}, "notes_on_the_results": {"notes": ["Among the atoms of Li, Vzz lies along 4 different directions.", "The remaining notes are on the crystal's structure and ground state.", "The competing phase LiI in space group P6_3mc has its ions in tetrahedra, and isn't the usual form, which is rock salt."]}, "run_times": {"this_property": ["r²SCAN single point with electric field gradients (46 atoms, 5×5×5 k-mesh): 14 s on 16 vCPUs (Intel Xeon)."]}}